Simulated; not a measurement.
{"step": "Pt(CH3)3(Cp)* + H* → Pt(CH3)2(Cp)* + CH4*", "abbreviations": {"Cp": "cyclopentadienyl, C5H5"}, "face": "PtSi(011)", "about": "Part of a network of reactions for the thermal atomic layer deposition of PtSi on itself. The slab was cut from the crystal at rev-vdW-DF2's lattice (a = 5.657, b = 3.626, c = 5.967 Å), and is 8.2 Å thick, with its lowest 50% of atoms held and Si outermost. In rev-vdW-DF2 it had the lowest surface energy of 37 endings of 9 low-index faces that aren't polar, each in its smallest cell, at chemical potentials midway between those of the film's equilibria with its two neighbouring solids. In rev-vdW-DF2's tests of this slab with Cl, CO and an adatom, a finer k-mesh than the energies' moved an energy of adsorption by up to 0.02 eV (1.4%), and more held layers by 0.11 eV (9.7%), where the percentages are of those energies' mean size.", "method": "Plane-wave PAW DFT in our DFT code. rev-vdW-DF2 made the structures and vibrations, from starts that learned potentials proposed, and r²SCAN+rVV10, optB88-vdW and RPBE are single points on those structures. optB88-vdW is close kin to rev-vdW-DF2, so their agreement shows little, and RPBE has no dispersion, so it binds large fragments too weakly. A star marks what is adsorbed. Each fragment is alone in its cell on a clean face, where a film that grows is crowded and rough. Energies are electronic, with no zero-point energy unless they say so. The slab is Pt48Si48, with its lowest 48 atoms held, in a cell of 1.58 nm² by 27.5 Å, with a dipole correction. Its k-mesh is 2×2 shifted for structures and 2×2 shifted for energies, which are extrapolated from a Gaussian smearing of 0.2 eV. Each energy had a search for lower electronic states. rev-vdW-DF2's also tested for a magnet, and the other methods have spin only where it found one. Wavenumbers are with the slab held still, so by the reduced mass the stretch of a bond to one of its atoms is too low, by up to about half where that atom is much the lighter. Reactants and products are each at their lowest found, and apart, from runs that aren't among those timed here. For a metal complex that any cycle doses, a whole silane, H2, O2, O3 and N2O, that is only among the forms in which it lands from the gas. Atoms count as bonded within 1.22 times the sum of their covalent radii plus 0.1 Å, and hollows of different stacking aren't told apart.", "search": "The learned potential PET-MAD began 18 scans and 40 guesses with the bonds half made, and refined the lowest, which it also tried at 24 other places. Another learned potential climbed from 32 copies of the lowest tops. DFT tried 3 of the lowest paths, and a lower one may exist. Moves between sites and conformers are taken to be faster than the step. One calculator jumped between all these structures, which is the likely cause of any warning on its trajectory's energy.", "known_errors": ["Against 15 barriers of small molecules on Ru, Rh, Ir and NiAl, derived from measurements (three are those of functionals that match molecular beams, one of them RPBE), the mean absolute error was 0.41 eV (46% of the mean size) in rev-vdW-DF2, 0.50 (55%) in r²SCAN+rVV10, 0.35 (39%) in optB88-vdW and 0.16 (18%) in RPBE. On average rev-vdW-DF2 put the 7 from the gas 0.56 eV (77%) too low, the 5 splittings on the surface 0.29 eV (31%) too low and the 3 recombinations 0.28 eV (22%) too high. In rev-vdW-DF2, 29 differences between them of over 0.2 eV (0.87 on average) were 58% off, and 86% had the right sign. So rev-vdW-DF2 missed our pass mark (0.2 eV and 25%, with differences under 50% off and 85% right in sign). RPBE met it. Trends between faces are barely tested. No measured case had a halogen, a precursor or a large ligand, or was on Mo or a silicide.", "In all 26 whole reactions that were checked against tabulated enthalpies (of metal halides, carbonyls and RuO₄), all four methods put the way from the gaseous precursor to the film too far uphill, by a mean 1.6 to 1.9 eV a molecule (47% to 57% of the mean size). Their spread doesn't show this error, and how it's shared among the steps is unknown.", "A random 162 steps were searched again on PET-MAD alone, about three times as hard and from another seed. In rev-vdW-DF2 its top was over 0.1 eV lower (about 14% of a typical barrier) in 24, and that much higher in 11. Only 10 of the lower ones were converged saddles that lead to the products, and those were at most 0.5 eV lower.", "As a test of the program alone, VASP made r²SCAN+rVV10 single points on the same structures for 1099 steps of smaller fragments without spin. Its barriers differed from our DFT code's by a mean 0.004 eV (0.6% of their mean size), and by at most 0.03."], "outcome": "The top is a saddle that was converged on DFT's forces, with a negative curvature along its mode. DFT relaxations from its two sides gave the structures before and after it. Those could stop at 0.05 eV/Å, so either may be a shelf and no true minimum.", "top_above_the_reactants_eV": {"rev-vdW-DF2": 1.0, "r²SCAN+rVV10": 1.12, "optB88-vdW": 0.98, "RPBE": 1.09, "range": "0.14 eV, 13% of their mean size (0.14 eV without RPBE)"}, "reaction_energy_eV": {"rev-vdW-DF2": -1.91, "r²SCAN+rVV10": -1.98, "optB88-vdW": -1.9, "RPBE": -1.31, "range": "0.67 eV, 38% of their mean size (0.08 eV without RPBE)", "signs": "agree"}, "rates": {"about": "By transition-state theory, at kT/h over the highest in free energy of the top and the two sides, with no tunnelling, diffusion or count of equivalent paths. Where two fragments meet, a constant is per site, and is to be multiplied by both coverages. The adsorbate's atoms vibrate harmonically on a rigid slab, with imaginary modes and those under 50 cm⁻¹ raised to that, which understates the entropy of what is loosely bound.", "°C": [200, 300, 400], "forward": {"rev-vdW-DF2_zero_point_change_to_the_top_eV": -0.07, "rev-vdW-DF2_prefactor_over_the_top_at_300_°C_per_s": "1.2e+12", "log10_rate_constant_per_s": {"rev-vdW-DF2": [2.2, 3.9, 5.2], "r²SCAN+rVV10": [0.9, 2.9, 4.3], "optB88-vdW": [2.4, 4.1, 5.3], "RPBE": [1.2, 3.1, 4.5], "range": [1.5, 1.2, 1.0], "range_without_RPBE": [1.5, 1.2, 1.0]}}, "backward": {"rev-vdW-DF2_zero_point_change_to_the_top_eV": -0.1, "rev-vdW-DF2_prefactor_over_the_top_at_300_°C_per_s": "1.7e+11", "log10_rate_constant_per_s": {"rev-vdW-DF2": [-18.7, -13.5, -9.8], "r²SCAN+rVV10": [-20.7, -15.1, -11.2], "optB88-vdW": [-18.5, -13.3, -9.7], "RPBE": [-13.3, -9.1, -6.1], "range": [7.4, 6.0, 5.1], "range_without_RPBE": [2.2, 1.8, 1.5]}}}, "in_rev-vdW-DF2": {"apart": {"Pt(CH3)3(Cp)*": "C to 1 Si", "H*": "H to 1 Si", "Pt(CH3)2(Cp)*": "Pt to 2 Pt and 1 Si; C to 1 Si (×2)", "CH4*": "no bond to the slab"}, "along_the_path": {"before": {"eV_against_the_top_on_the_structures_mesh": -0.79, "parting_Pt1–C10_Å": 2.08, "forming_C10–H24_Å": 3.71, "bonded": "C to 1 Si; H to 1 Si"}, "top": {"eV_against_the_top_on_the_structures_mesh": 0.0, "parting_Pt1–C10_Å": 2.5, "forming_C10–H24_Å": 1.59, "bonded": "C to 1 Si; H to 1 Si"}, "after": {"eV_against_the_top_on_the_structures_mesh": -1.39, "parting_Pt1–C10_Å": 4.11, "forming_C10–H24_Å": 1.1, "bonded": "C to 1 Si"}}, "at_the_top": {"bonds_to_the_slab_Å": {"C14–Si(s)": [1.99], "H24–Si(s)": [1.63]}, "own_bonds_Å": {"Pt1–C2": 2.05, "Pt1–C6": 2.05, "Pt1–C10": 2.5, "Pt1–C16": 2.47, "C14–C16": 1.49, "Pt1–C18": 2.28, "C16–C18": 1.39, "Pt1–C20": 2.27, "C18–C20": 1.46, "Pt1–C22": 2.46, "C14–C22": 1.49, "C20–C22": 1.39}, "bader_charge_e": -0.58, "bader_charges_e": {"Pt1": 0.35, "C2": -0.1, "C6": -0.1, "C10": -0.1, "C14": -0.51, "C16": -0.08, "C18": -0.07, "C20": -0.07, "C22": -0.08}, "work_function_eV": {"clean": 5.07, "with_it": 4.25}, "largest_move_of_a_slab_atom_Å": 0.09, "wavenumbers_cm-1": "895i 23 37 55 63 88 103 114 123 134 157 183 203 205 211 225 233 243 349 377 546 549 553 607 636 754 767 778 789 796 799 810 835 838 889 901 924 974 1003 1020 1039 1057 1080 1089 1198 1201 1226 1256 1334 1341 1349 1383 1395 1399 1408 1412 1421 1451 2919 2920 2940 2999 3000 3000 3011 3014 3116 3118 3132 3141 3187 3199", "structure_Å": "Pt1 0.00 0.00 4.15; C2 1.71 0.65 5.07; H3 2.24 1.35 4.41; H4 2.39 -0.16 5.37; H5 1.39 1.19 5.98; C6 0.15 -1.78 5.15; H7 1.16 -2.01 5.49; H8 -0.51 -1.71 6.03; H9 -0.21 -2.60 4.50; C10 1.66 -1.09 2.63; H11 0.85 -1.68 2.21; H12 1.89 -0.10 2.24; H13 2.26 -1.50 3.44; C14 -1.07 0.60 1.64; H15 -0.25 0.04 1.15; C16 -1.90 -0.21 2.58; H17 -2.34 -1.17 2.33; C18 -2.17 0.54 3.72; H19 -2.89 0.28 4.50; C20 -1.37 1.75 3.67; H21 -1.39 2.56 4.41; C22 -0.61 1.72 2.50; H23 0.09 2.49 2.18; H24 2.64 -1.72 1.55; Si(s) -1.95 1.13 -0.07; Si(s) 2.81 -1.82 -0.07"}}, "notes": ["Pt(CH3)3(Cp)* is taken as it lands from the gas, with no full bond from its Pt to the slab. A form with one may be much lower, and may be the one in which it lands on another face."], "run_times": ["a search for a fragment's poses with the learned potential PET-MAD (119 atoms): 1,479 s on 16 vCPUs (Intel Xeon).", "a search for a step's saddles with the learned potential PET-MAD (120 atoms): 2,390 s on 16 vCPUs (AMD EPYC).", "rev-vdW-DF2 search for a saddle and its ends in our DFT code, with the learned potential PET-MAD choosing the steps, 2 runs (120 atoms): 1,250 to 1,561 s each on 16 vCPUs (AMD EPYC).", "rev-vdW-DF2 relaxation of a slab in our DFT code (96 atoms): 43 s on 16 vCPUs (AMD EPYC).", "rev-vdW-DF2 single point on a slab in our DFT code, with a search for lower electronic states, 3 runs (96 to 120 atoms): 36 to 480 s each on 16 vCPUs (AMD EPYC, Intel Xeon).", "r²SCAN+rVV10 single point on a slab in our DFT code, with a search for lower electronic states, 2 runs (96 to 120 atoms): 139 to 407 s each on 16 vCPUs (AMD EPYC, Intel Xeon).", "optB88-vdW single point on a slab in our DFT code, with a search for lower electronic states, 2 runs (96 to 120 atoms): 39 to 74 s each on 16 vCPUs (AMD EPYC).", "RPBE single point on a slab in our DFT code, with a search for lower electronic states, 2 runs (96 to 120 atoms): 25 to 49 s each on 16 vCPUs (AMD EPYC).", "searches for saddles and their ends with a learned potential, and not DFT (120 atoms): 24 s on one shared H100.", "rev-vdW-DF2 force constants of an adsorbate by finite differences in our DFT code, 4 runs (120 atoms): 939 to 2,028 s each on 16 vCPUs (AMD EPYC, Intel Xeon)."]}